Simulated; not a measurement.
{"what": "One Xe atom of 6.8 eV hits bare Pt(111), at 45° from the normal, as an ion from a plasma would", "aimed_at": "point 17 of an evenly scattered sequence, travelling at 124° from the x axis", "series": "Other records change one of the energy, the projectile, the angle, the aim and the surface.", "method": "Born–Oppenheimer dynamics on r²SCAN forces from plane-wave PAW DFT in VASP, at a cutoff of 400 eV, with the PAW files Pt and Xe_GW, the Γ point, Gaussian smearing of 0.2 eV and no dipole correction. Our script moved the atoms by velocity Verlet, with a varying time step. The slab was relaxed in r²SCAN, to forces of 0.02 eV/Å, and starts at rest, with no thermal or zero-point motion. The Xe arrives as a neutral atom with 6.8 eV far from the surface, and stands for an ion that has been neutralised on its way in. The atoms at the slab's back are on weak springs, with friction and a mass of at least 16 daltons, so that they take up the shock as a deep solid would. Atoms over 5.5 Å to the side of the first contact have a weaker friction, which takes up what would have spread sideways, unless the projectile has touched them or they're off their sites. Spin-polarised states are tried as atoms come loose, but only for H and for those with two or more unpaired electrons when free, and not always for fast ones, which can be taken out from 1 Å beyond a bond's length. If a trial's state is lower, and the atom or group that gains the moment is loose, that gets the difference back as motion, having been pulled back by too high a state. Otherwise the difference is lost. Whatever comes clear of the slab is taken out of the cell, and its energy is corrected for the rest of its way by calculating it and the slab apart. The run ends 60 fs after the last atom had 1 eV or was on its way out, or at a limit of time or steps. It goes on for up to 510 fs after the hardest collision while a halogen, or a projectile heavier than He, is driven in and most of the energy is potential, since it may then rebound. If a bond has changed, an atom other than H is over 2 Å from its place, or the slab has gained or lost an atom, it's then relaxed with its back held, which is a sudden quench.", "surface": "The slab was cut from the bulk crystal, with 5 atomic layers. The lowest 2 are held at the bulk's places. For this impact it was repeated sideways, to 2.33 times the area. The cell is Pt₁₄₀, over 187 Å², and 9.0 Å thick. Here only 28 atoms count as its back, and the rest are free.", "known_errors": "This is one trajectory, and no yield or mean. The first collision changes smoothly with the aim and the energy, but what leaves and what damage stays can change wholly with a shift of a few tenths of an Å, as a real surface's vibrations would bring. The surface is undamaged, where one under a plasma is soon disordered. The electrons stay in their ground state, so an ion's neutralisation energy and any heating of the electrons are left out. The usual cells' sizes and frictions were tested with the learned potential NEP89 and a ZBL repulsion, on 780 impacts of Ar at 25 to 75 eV on 13 surfaces, against cells of about 800 to 1,500 atoms, which for the amorphous ones were wider but no deeper. The projectile's fate was the same in 97%, and the energy that it kept differed by a mean 0.4% of the impact's. Where either cell lost an atom off its top, both lost as many in about 70%. The counts of broken bonds differed by 28% of their mean. In r²SCAN this method passed our check against measured scattering and trapping of noble gases on Pt and W, which doesn't test damage or sputtering. For Xe of 4 to 14 eV on Pt(111), the 89 of 96 trajectories that left at the measured angles lost a mean 47% of their energy, against 53% measured at 800 K (Rettner, Barker and Bethune, Phys. Rev. Lett. 67, 2183 (1991), read off a later replot). Their mean error was 11% of the loss, and 34% of its larger changes, of which 94% had the right sign. That met the mark that we had set beforehand. Of He atoms of 8, 15 and 25 eV on W(100), in a narrower cell of 64 atoms with the c(2×2) reconstruction, 0 of 32, 4 of 32, 9 of 32 weren't reflected, which a thin slab and a short run overstate, against 1%, 6%, 20% measured (van Gorkum and Kornelsen, Radiat. Eff. 52, 25 (1980)). That met the mark that we had set beforehand.", "depths": "Depths count down from the host's top, which is the highest atom of its own elements in the slab at rest, outside any loose molecule, and are negative above that. Bonds are judged by distance.", "first_atoms_near_the_line_of_flight_in_r²SCAN": [{"atom": "Pt", "depth_Å": 0.0, "off_the_line_by_Å": 0.97, "bonded_to": "9 Pt", "its_shortest_bond_Å": 2.77, "Bader_charge_e": -0.05}, {"atom": "Pt", "depth_Å": 0.0, "off_the_line_by_Å": 1.34, "bonded_to": "9 Pt", "its_shortest_bond_Å": 2.77, "Bader_charge_e": -0.05}, {"atom": "Pt", "depth_Å": 2.33, "off_the_line_by_Å": 1.24, "bonded_to": "12 Pt", "its_shortest_bond_Å": 2.78, "Bader_charge_e": 0.04}, {"atom": "Pt", "depth_Å": 2.33, "off_the_line_by_Å": 1.04, "bonded_to": "12 Pt", "its_shortest_bond_Å": 2.77, "Bader_charge_e": 0.04}], "outcome_in_r²SCAN": "The Xe is reflected, and keeps 3.85 eV (56.6% of its energy). Nothing else leaves within 393 fs. No bond is left broken or new.", "the_trajectory_in_r²SCAN": {"fs": 393, "steps": 79, "the_projectile's_greatest_depth_Å": -1.8, "its_closest_approaches_Å": {"Pt": 2.22}, "what_came_clear": [{"what": "Xe", "through": "the top", "clear_after_fs": 333, "kinetic_energy_far_away_eV": 3.85, "degrees_from_the_normal": 52, "turned_by_degrees": 84, "cost_of_the_rest_of_its_way_when_taken_out_eV": 0.04}], "greatest_kinetic_energy_of_one_of_the_slab's_atoms_eV": {"Pt": {"in_the_trajectory": 1.23, "from_a_head-on_collision_of_two_free_atoms": 6.54}}, "where_the_energy_is_at_the_end_eV": {"the_motion_of_all_that_left": 3.85, "the_motion_of_all_that_stayed": 1.36, "potential_energy": 0.92, "taken_up_by_friction": 0.65, "lost_by_the_total's_error": 0.01}, "some_steps": {"columns": ["fs", "the projectile's depth, Å", "its kinetic energy, eV", "its nearest atom, Å", "the slab's kinetic energy, eV", "the potential energy, eV"], "rows": [[1.3, -4.27, 6.86, "Pt 4.43", 0.0, -0.07], [24.0, -3.76, 6.9, "Pt 3.82", 0.0, -0.11], [44.4, -3.3, 6.92, "Pt 3.32", 0.0, -0.13], [64.8, -2.83, 6.81, "Pt 2.87", 0.0, -0.02], [85.7, -2.38, 6.18, "Pt 2.54", 0.02, 0.59], [108.2, -1.99, 4.87, "Pt 2.44", 0.18, 1.74], [129.0, -1.8, 3.16, "Pt 2.22", 0.78, 2.86], [135.0, -1.8, 2.86, "Pt 2.23", 1.1, 2.84], [193.0, -2.42, 3.85, "Pt 3.15", 1.12, 1.81], [246.9, -3.24, 3.99, "Pt 3.47", 0.76, 1.92], [273.8, -3.65, 3.96, "Pt 3.79", 0.87, 1.72], [327.9, -4.46, 3.89, "Pt 4.69", 1.37, 1.16], [369.3, null, null, null, 1.48, 0.93]]}}, "the_hardest_collision": {"about": "The step with the greatest force on the projectile, before anything had left. Its potential energy counts from the slab at rest and the projectile far away, and is a single point in each method on r²SCAN's structures. ", "fs": 129.0, "depth_Å": -1.8, "nearest_atom": "Pt", "distance_Å": 2.22, "r²SCAN_force_eV_per_Å": 9.3, "the_projectile's_kinetic_energy_eV": 3.16, "potential_energy_eV": {"r²SCAN": 2.86, "r²SCAN+rVV10": 2.52, "PBEsol": 2.23, "RPBE": 3.73}, "the_methods'_spread": "1.50 eV, which is 22% of the impact's energy"}, "starting_structure": {"about": "36 atoms at and beneath the first contact, relaxed in r²SCAN. All places are in Cartesian Å, with x and y from the aim, and z from the host's top. The line of flight crosses x = y = 0 at z = 2.00.", "cell": [[14.422, 2.776, 0.0], [-9.615, 11.102, 0.0], [0.0, 0.0, 23.0]], "atoms": ["Pt 0.98 -0.77 0.00", "Pt 0.98 -3.55 0.00", "Pt -1.42 0.61 0.00", "Pt 3.39 -2.16 0.00", "Pt 3.38 -4.94 0.00", "Pt -1.42 3.39 0.00", "Pt 3.38 3.39 0.00", "Pt -3.83 -3.55 0.00", "Pt -3.83 2.00 0.00", "Pt -1.42 -2.16 0.00", "Pt 0.98 2.00 0.00", "Pt 3.38 0.61 0.00", "Pt -1.42 -4.93 0.00", "Pt -3.83 -0.77 0.00", "Pt 5.79 -0.77 0.00", "Pt 0.98 -6.33 0.00", "Pt 5.79 -3.55 0.00", "Pt 0.98 4.78 0.00", "Pt 0.18 -2.16 -2.33", "Pt 0.18 0.62 -2.33", "Pt 2.58 -0.77 -2.33", "Pt -2.22 -0.77 -2.33", "Pt 2.58 -3.55 -2.33", "Pt 2.58 2.00 -2.33", "Pt -2.22 -3.55 -2.33", "Pt 0.18 -4.94 -2.33", "Pt -2.22 2.01 -2.33", "Pt 0.18 3.39 -2.33", "Pt 4.99 -2.16 -2.33", "Pt 4.99 0.62 -2.33", "Pt -0.62 -0.77 -4.62", "Pt 1.78 -2.16 -4.62", "Pt 1.78 0.62 -4.62", "Pt -0.62 -3.54 -4.63", "Pt -0.62 2.01 -4.62", "Pt 4.19 -0.77 -4.62"]}, "run_times": ["r²SCAN relaxation in VASP (140 atoms): 4,048 s on 32 vCPUs (AMD EPYC).", "single points of a free atom or molecule in VASP, in several spin states (r²SCAN) (1 atoms): 139 s on 16 vCPUs (AMD EPYC).", "a leg of a r²SCAN trajectory in VASP (141 atoms): 10,570 s on 32 vCPUs (Intel Xeon).", "single points in VASP (r²SCAN, r²SCAN+rVV10, PBEsol, RPBE), 2 runs (140 to 141 atoms): 1,073 to 1,139 s each on 32 vCPUs (Intel Xeon).", "single points of a free atom or molecule in VASP, in several spin states (r²SCAN, r²SCAN+rVV10, PBEsol, RPBE) (1 atoms): 111 s on 16 vCPUs (AMD EPYC).", "r²SCAN single point in VASP, with Bader's charges by critic2 (140 atoms): 1,088 s on 32 vCPUs (Intel Xeon)."]}